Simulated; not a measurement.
{"formula": "InAs", "space_group": "F-43m", "property": "relaxed structure and ground state", "method": {"name": "optB88-vdW", "program": "VASP 6.6.1", "in_general": "The crystal is relaxed with density functional theory in VASP, a plane-wave PAW code, using optB88-vdW, a nonlocal van der Waals functional, with spin. DFT starts from a learned potential's guess (PET-MAD or PET-OMat) where that lies near the starting structure, and from the starting structure too where the guess goes far. A few collinear magnetic orders are tried wherever a moment survives, and the relaxation keeps the starting symmetry unless such an order lowers it. All this is at 0 K, for perfectly ordered crystals, without zero-point energy, spin–orbit coupling or a Hubbard U. VASP gives the energies, forces and stresses, and our own optimiser moves the atoms and the cell, with the stress corrected for the finite cutoff."}, "structure": {"cell": {"a": 6.168}, "sites": [["In", "4a", 0, 0, 0], ["As", "4c", 0.25, 0.25, 0.25]], "relaxed_in": "optB88-vdW", "starting_structure": "a measured one from the Crystallography Open Database", "before_relaxation": {"space_group": "F-43m", "cell": {"a": 6.048}, "sites": [["In", "4a", 0, 0, 0], ["As", "4c", 0.25, 0.25, 0.25]]}}, "values": {"volume_Å3_per_atom": 29.33, "density_g_per_cm3": 5.37, "formation_energy_eV_per_atom": -0.228, "band_gap_eV": 0.0, "magnetic_order": "none"}, "measured": ["Measured at an unlisted temperature: a = 6.048 Å (Iandelli, Gazzetta Chimica Italiana 71, 58, 1941; COD 1537448). Cells that old were often given in kX units, and so may be 0.2% too short. The relaxed volume is 6.1% larger."], "notes_on_the_results": {"notes": ["Relaxed InAs: space group F-43m, 2 atoms in the primitive cell, 29.33 Å³ per atom, 5.37 g/cm³", "Neighbours: In has 4 As at 2.67 Å [InAs₄ tetrahedron]. As has 4 In at 2.67 Å.", "Formation energy: −0.228 eV per atom, from tetragonal In (space group I4/mmm) and grey As (space group R-3m).", "Magnetism: no moments survive from a start with parallel spins.", "Band gap (optB88-vdW): none, or under 0.05 eV, as the valence and conduction bands touch or nearly do. The density of states at the Fermi level, averaged over about 0.1 eV, is under 0.02 per eV per atom."]}, "run_times": {"this_calculation": ["The learned potential PET-MAD, first guess at the structure, which DFT may not use (2 atoms): 10 s on 4 vCPUs (AMD EPYC).", "VASP, optB88-vdW single point (2 atoms, 5×5×5 k-mesh, spin-polarised, light settings): 12 s on 16 vCPUs (AMD EPYC).", "The learned potential PET-OMat, finite-difference Hessian to precondition DFT's relaxation, 2 runs (2 atoms): 8 to 9 s each on 4 vCPUs.", "VASP, optB88-vdW relaxation, 2 runs (2 atoms, 3 steps): 32 s (9×9×9 k-mesh) and 52 s (12×12×12 k-mesh) on 16 vCPUs (AMD EPYC).", "VASP, optB88-vdW single point with band energies (2 atoms, 9×9×9 k-mesh, bands at 302 k-points): 35 s on 16 vCPUs (AMD EPYC).", "Together these used 37 vCPU-minutes."]}}